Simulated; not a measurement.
{"formula": "AgTaO3", "space_group": "R3c", "property": "surface energy and band edges", "of": {"face": "(0 1 -1 8)", "terminations": ["O, with AgTaO at 0.74 Å beneath it as cut", "O, with AgTaO at 0.69 Å beneath it as cut"]}, "method": {"name": "r²SCAN on a slab, with HSE06 for the band edges that are marked so", "program": "our DFT code", "known_error": "We haven't tested such a face's values against measurement."}, "notes": ["The cut parts a slightly buckled plane of atoms, and a face that ends in the whole plane can have very different values.", "The cut breaks 10.7 Ag–O (2.79 Å) and 10.7 Ta–O (1.97 to 2.01 Å) bonds per nm², besides 10.7 Ag–O (2.83 Å) contacts, for the two new faces together.", "The slab's two sides differ, so its energy and stress are their means, and any pair of numbers is in the order of the terminations.", "The slab is bare and stoichiometric. A learned potential (PET-OMat) chose its cut and starting positions, from which r²SCAN relaxed it, with its middle held. A reconstruction may have been missed.", "The values leave out spin–orbit coupling.", "The remaining notes are on the crystal's structure and ground state.", "The crystal's structure is within 0.1 Å of space group R-3c.", "r²SCAN puts Cu's and Ag's filled d levels too high, so such a compound's gap is typically 0.8 to 1.5 eV too narrow, and can close."], "caution": "Some of these results are doubtful; see the notes after them.", "structure": {"cell": {"a": 5.522, "c": 13.766}, "sites": [["Ag", "6a", 0, 0, 0], ["Ta", "6a", 0, 0, 0.2511], ["O", "18b", -0.0006, 0.4417, 0.4982]], "relaxed_in": "r²SCAN", "starting_structure": "a measured one from the Crystallography Open Database", "slab": {"atoms": 110, "thickness_A": 17.8, "surface_cell": {"a": 5.52, "b": 13.55, "gamma": 90.0}}}, "values": {"mean_surface_energy_J_per_m2": 1.01, "ionisation_energy_eV": null, "electron_affinity_eV": null, "mean_tensile_surface_stress_averaged_over_directions_N_per_m": 1.2, "outer_atoms_move_out_from_slab_middle_A": [{"O": 0.33}, {"O": 0.38}]}, "ground_state": {"method": "r²SCAN", "program": "our DFT code", "energy_above_hull_meV_per_atom": 0, "magnetic_order": "none"}, "repeats": [{"of": "a slab", "report": ["Where the record gives no value, any figure that this repeat has for it isn't a value either.", "VASP repeated this slab, with its atoms where our DFT code left them. Its figures, with our DFT code's in brackets, are: surface energy 1.02 J/m² (1.01 J/m²); surface stress 1.1 N/m (1.2 N/m); ionisation energy 7.27 and 6.25 eV (7.27 and 6.25 eV); electron affinity 4.93 and 3.92 eV (4.93 and 3.91 eV).", "The two codes' agreement wouldn't mend a figure that has failed a check.", "Its runs were for 2 slabs together."]}], "notes_on_the_results": {"notes": ["Once relaxed, the slab seems to have an electric field inside, which tilts its levels from one face to the other. So its levels are unreliable, and aren't given as values.", "Relaxing forms new Ag–O bonds of 2.15 Å in place of severed ones.", "It moves O atoms by up to 1.5 Å, so the values are of a face that has rearranged, and may no longer end as it was cut.", "The surface stress isn't converged with thickness: a thinner slab gives 1.4 N/m."]}, "run_times": {"this_property": ["The learned potential PET-OMat, first guess at the structure, which DFT may not use (10 atoms): 12 s on 4 vCPUs (AMD EPYC).", "The learned potential PET-OMat, screening and relaxations of candidate slabs, 3 runs (at most 128 atoms): from 2.2 min (1 face) to 14 min (13 faces) on 16 vCPUs (AMD EPYC), summing to 21 min.", "Our DFT code, r²SCAN relaxation in a fixed cell, 6 runs (cell with vacuum): from 52 s (60 atoms, 6 k-points, 11 steps) to 2.6 min (160 atoms, 3 k-points, 8 steps) on 16 vCPUs (AMD EPYC), summing to 9.4 min.", "Our DFT code, r²SCAN single point, 13 runs: from 13 s (20 atoms, 88 k-points) to 4.3 min (80 atoms, 60 k-points, cell with vacuum) on 16 vCPUs, summing to 15 min.", "Our DFT code, r²SCAN single point, 3 runs: from 13 s (10 atoms, 120 k-points) to 24 s (20 atoms, 72 k-points) on 4 vCPUs (AMD EPYC), summing to 52 s.", "Our DFT code, r²SCAN single point with band energies, 3 runs (cell with vacuum): from 3.0 min (110 atoms, 8 k-points, bands at 18 k-points) to 5.9 min (160 atoms, 8 k-points, bands at 14 k-points) on 16 vCPUs, summing to 13 min.", "Our DFT code, r²SCAN single point with band energies (10 atoms, 4×4×4 k-mesh, bands at 1 k-point): 6 s on 4 vCPUs (AMD EPYC).", "Our DFT code, HSE06 single point with band energies (10 atoms, 4×4×4 k-mesh, bands at 2 k-points): 15 s on 16 vCPUs (AMD EPYC).", "Our DFT code, HSE06 single point, 3 runs (cell with vacuum): from 1.8 min (70 atoms, 3 k-points) to 3.9 min (100 atoms, 3 k-points) on 16 vCPUs (AMD EPYC), summing to 7.9 min.", "Together these used 18 vCPU-hours.", "These runs were for 4 cuts of its faces together."]}}